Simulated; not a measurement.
{"formula": "GaCl3", "space_group": "C2/m", "property": "relaxed structure and ground state", "method": {"name": "vdW-DF2", "program": "VASP 6.6.1", "in_general": "The crystal is relaxed with density functional theory in VASP, a plane-wave PAW code, using vdW-DF2, a nonlocal van der Waals functional, with spin. DFT starts from a learned potential's guess (PET-MAD or PET-OMat) where that lies near the starting structure, and from the starting structure too where the guess goes far. A few collinear magnetic orders are tried wherever a moment survives, and the relaxation keeps the starting symmetry unless such an order lowers it. All this is at 0 K, for perfectly ordered crystals, without zero-point energy, spin–orbit coupling or a Hubbard U. VASP gives the energies, forces and stresses, and our own optimiser moves the atoms and the cell, with the stress corrected for the finite cutoff."}, "values": {"volume_Å3_per_atom": 30.81, "density_g_per_cm3": 2.37, "formation_energy_eV_per_atom": -1.247, "band_gap_eV": 3.37, "least_direct_gap_eV": 3.4, "magnetic_order": "none"}, "structure": {"cell": {"a": 12.062, "b": 7.051, "c": 7.045, "beta": 124.64}, "sites": [["Ga", "4i", 0.1609, 0, 0.2372], ["Cl", "4g", 0, 0.2385, 0], ["Cl", "4i", 0.1889, 0, 0.5715], ["Cl", "4i", 0.3282, 0, 0.2038]], "relaxed_in": "vdW-DF2", "starting_structure": "a measured one from the Crystallography Open Database", "before_relaxation": {"space_group": "C2/m", "cell": {"a": 11.948, "b": 6.855, "c": 7.05, "beta": 125.69}, "sites": [["Ga", "4i", 0.1587, 0, 0.23], ["Cl", "4g", 0, 0.2369, 0], ["Cl", "4i", 0.1924, 0, 0.5591], ["Cl", "4i", 0.3213, 0, 0.1953]]}}, "measured": ["Measured at an unlisted temperature: a = 11.948 Å, b = 6.855 Å, c = 7.050 Å and β = 125.69° (Zeitschrift für Kristallographie 219, 88, 2004; COD 8103997). The relaxed volume is 5.1% larger. In the measured cell, the relaxed fractional coordinates put every atom within 0.12 Å of its measured place."], "notes_on_the_results": {"notes": ["Relaxed GaCl₃: space group C2/m, 8 atoms in the primitive cell, 30.81 Å³ per atom, 2.37 g/cm³", "Neighbours: Ga has 4 Cl (1 at 2.16, 1 at 2.18 and 2 at 2.39 Å) [GaCl₄ tetrahedron, uneven bonds, angles 90 to 122°]. Cl1 has 2 Ga at 2.39 Å (90° apart). Cl2 has 1 Ga at 2.18 Å. Cl3 has 1 Ga at 2.16 Å. The shortest Ga–Ga distance is 3.39 Å.", "The strongest bonds, judged by their lengths, form separate Ga₂Cl₆ groups, and the shortest contact between those is Cl–Cl at 3.62 Å.", "Formation energy: −1.247 eV per atom, from α-Ga (space group Cmce) and Cl₂ molecules.", "Magnetism: no moments survive from a start with parallel spins.", "Band gap (vdW-DF2): 3.37 eV, indirect, from a point near k = (0.23, 0, 0.09) to Γ. At their nearest, the two edges' k-points lie 0.22 Å⁻¹ apart. The least direct gap is 3.40 eV, at Γ. Here k is in the reciprocal axes of the conventional cell."]}, "run_times": {"this_calculation": ["VASP, vdW-DF2 single point (8 atoms, 24 k-points, spin-polarised, light settings): 54 s on 16 vCPUs (AMD EPYC).", "The learned potential PET-OMat, finite-difference Hessian to precondition DFT's relaxation, 2 runs (8 atoms): 12 s each on 4 vCPUs (AMD EPYC).", "VASP, vdW-DF2 relaxation, 2 runs (8 atoms): 4.0 min (75 k-points, 3 steps) and 4.8 min (24 k-points, 7 steps) on 16 vCPUs.", "VASP, vdW-DF2 single point with band energies (8 atoms, 48 k-points, bands at 96 k-points): 1.7 min on 16 vCPUs (AMD EPYC).", "Together these used 3.0 vCPU-hours."]}}